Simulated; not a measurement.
{"series": "Ions by the loss of X from Pd(O)X, in the gas", "what_changes": "the ligand X", "about": "These values are gathered from the members' own records, and the series may have further members that aren't given here. A pair of members is compared in the methods that have both. The methods disagree on it if two put it in opposite orders, each by more than any stated margin, and it's otherwise too close to tell if one is within that margin. Signs are counted likewise. A percentage is null where the mean size is within the margin. Agreement between methods doesn't show that they're right.", "quantities": [{"quantity": "the threshold at 0 K of dissociative attachment, with the electron on what is lost, in eV", "methods_and_checks": ["A threshold is the least energy that an electron has to bring for the parts at rest, with no barrier or resonance calculated, and a negative one means that the step gives out energy. Single points in PySCF, in a triple-zeta basis with diffuse functions (quadruple zeta for CCSD(T)), on ωB97X-D3(BJ) structures, with a shared spin–orbit shift and, unless the value is vertical, zero-point energy. A member may never have been made. Each ion has the lowest form that any start reached. Other isomers weren't searched for, and may lie lower. Thresholds of attachment aren't checked against measurements."], "members": [{"member": "e⁻ + PdOF → PdO + F⁻ (X = F)", "ωB97M-V": 0.27, "PBE0-D3(BJ)": 0.54, "r²SCAN-D4": 0.95, "B2GP-PLYP-D3(BJ)": 0.52, "CCSD(T)": 0.57}, {"member": "e⁻ + PdOCl → PdO + Cl⁻ (X = Cl)", "ωB97M-V": -0.73, "PBE0-D3(BJ)": -0.4, "r²SCAN-D4": -0.06, "B2GP-PLYP-D3(BJ)": -0.43, "CCSD(T)": -0.4}, {"member": "e⁻ + PdOBr → PdO + Br⁻ (X = Br)", "ωB97M-V": -0.97, "PBE0-D3(BJ)": -0.62, "r²SCAN-D4": -0.28, "B2GP-PLYP-D3(BJ)": -0.65, "CCSD(T)": -0.64}, {"member": "e⁻ + PdO(OH) → PdO + OH⁻ (X = OH, hydroxo)", "ωB97M-V": 0.82, "PBE0-D3(BJ)": 1.17, "r²SCAN-D4": 1.53, "B2GP-PLYP-D3(BJ)": 0.95, "CCSD(T)": 1.08}], "agreement": {"margin": 0.05, "all methods": {"on_each_member's_sign": {"agree": 4, "disagree": 0}, "on_each_pair's_order": {"agree": 6, "disagree": 0}}, "PBE0-D3(BJ) against ωB97M-V": {"on_each_member's_sign": {"agree": 4, "disagree": 0}, "on_each_pair's_order": {"agree": 6, "disagree": 0}, "mean_difference": 0.325, "mean_absolute_difference_as_percent_of_the_mean_size": 46.6, "mean_absolute_difference_in_changes_between_members_as_percent_of_their_mean_size": 4.1}, "r²SCAN-D4 against ωB97M-V": {"on_each_member's_sign": {"agree": 4, "disagree": 0}, "on_each_pair's_order": {"agree": 6, "disagree": 0}, "mean_difference": 0.688, "mean_absolute_difference_as_percent_of_the_mean_size": 98.6, "mean_absolute_difference_in_changes_between_members_as_percent_of_their_mean_size": 2.0}, "B2GP-PLYP-D3(BJ) against ωB97M-V": {"on_each_member's_sign": {"agree": 4, "disagree": 0}, "on_each_pair's_order": {"agree": 6, "disagree": 0}, "mean_difference": 0.25, "mean_absolute_difference_as_percent_of_the_mean_size": 35.8, "mean_absolute_difference_in_changes_between_members_as_percent_of_their_mean_size": 9.7}, "CCSD(T) against ωB97M-V": {"on_each_member's_sign": {"agree": 4, "disagree": 0}, "on_each_pair's_order": {"agree": 6, "disagree": 0}, "mean_difference": 0.305, "mean_absolute_difference_as_percent_of_the_mean_size": 43.7, "mean_absolute_difference_in_changes_between_members_as_percent_of_their_mean_size": 3.8}}}, {"quantity": "the threshold at 0 K of dissociative ionisation, in eV", "methods_and_checks": ["A threshold is the least energy that an electron has to bring for the parts at rest, with no barrier or resonance calculated, and a negative one means that the step gives out energy. Single points in PySCF, in a triple-zeta basis with diffuse functions (quadruple zeta for CCSD(T)), on ωB97X-D3(BJ) structures, with a shared spin–orbit shift and, unless the value is vertical, zero-point energy. A member may never have been made. Each ion has the lowest form that any start reached. Other isomers weren't searched for, and may lie lower. The check that follows covers only the members that are marked as within it. On 16 measured thresholds of dissociative ionisation (of halomethanes, three hydrides and three carbonyls), ωB97M-V is off by a mean of 0.25 eV (2.1%), which passes the limit of 3% that was set beforehand, as do its trends."], "members": [{"member": "e⁻ + PdOF → PdO⁺ + F + 2 e⁻ (X = F)", "ωB97M-V": 12.5, "PBE0-D3(BJ)": 12.61, "r²SCAN-D4": 12.99, "B2GP-PLYP-D3(BJ)": 12.87, "CCSD(T)": 12.71}, {"member": "e⁻ + PdOCl → PdO⁺ + Cl + 2 e⁻ (X = Cl)", "ωB97M-V": 11.75, "PBE0-D3(BJ)": 11.97, "r²SCAN-D4": 12.26, "B2GP-PLYP-D3(BJ)": 12.08, "CCSD(T)": 11.92}, {"member": "e⁻ + PdOBr → PdO⁺ + Br + 2 e⁻ (X = Br)", "ωB97M-V": 11.16, "PBE0-D3(BJ)": 11.49, "r²SCAN-D4": 11.8, "B2GP-PLYP-D3(BJ)": 11.58, "CCSD(T)": 11.42}, {"member": "e⁻ + PdO(OH) → PdO⁺ + OH + 2 e⁻ (X = OH, hydroxo)", "ωB97M-V": 11.43, "PBE0-D3(BJ)": 11.59, "r²SCAN-D4": 11.89, "B2GP-PLYP-D3(BJ)": 11.69, "CCSD(T)": 11.66}], "agreement": {"margin": 0.05, "all methods": {"on_each_member's_sign": {"agree": 4, "disagree": 0}, "on_each_pair's_order": {"agree": 6, "disagree": 0}}, "PBE0-D3(BJ) against ωB97M-V": {"on_each_member's_sign": {"agree": 4, "disagree": 0}, "on_each_pair's_order": {"agree": 6, "disagree": 0}, "mean_difference": 0.205, "mean_absolute_difference_as_percent_of_the_mean_size": 1.8, "mean_absolute_difference_in_changes_between_members_as_percent_of_their_mean_size": 16.6}, "r²SCAN-D4 against ωB97M-V": {"on_each_member's_sign": {"agree": 4, "disagree": 0}, "on_each_pair's_order": {"agree": 6, "disagree": 0}, "mean_difference": 0.525, "mean_absolute_difference_as_percent_of_the_mean_size": 4.5, "mean_absolute_difference_in_changes_between_members_as_percent_of_their_mean_size": 12.9}, "B2GP-PLYP-D3(BJ) against ωB97M-V": {"on_each_member's_sign": {"agree": 4, "disagree": 0}, "on_each_pair's_order": {"agree": 6, "disagree": 0}, "mean_difference": 0.345, "mean_absolute_difference_as_percent_of_the_mean_size": 2.9, "mean_absolute_difference_in_changes_between_members_as_percent_of_their_mean_size": 12.0}, "CCSD(T) against ωB97M-V": {"on_each_member's_sign": {"agree": 4, "disagree": 0}, "on_each_pair's_order": {"agree": 6, "disagree": 0}, "mean_difference": 0.218, "mean_absolute_difference_as_percent_of_the_mean_size": 1.9, "mean_absolute_difference_in_changes_between_members_as_percent_of_their_mean_size": 6.7}}}, {"quantity": "the threshold at 0 K of dissociative attachment, with the electron on what remains, in eV", "methods_and_checks": ["A threshold is the least energy that an electron has to bring for the parts at rest, with no barrier or resonance calculated, and a negative one means that the step gives out energy. Single points in PySCF, in a triple-zeta basis with diffuse functions (quadruple zeta for CCSD(T)), on ωB97X-D3(BJ) structures, with a shared spin–orbit shift and, unless the value is vertical, zero-point energy. A member may never have been made. Each ion has the lowest form that any start reached. Other isomers weren't searched for, and may lie lower. Thresholds of attachment aren't checked against measurements."], "members": [{"member": "e⁻ + PdOF → PdO⁻ + F (X = F)", "note": "In the reference determinant of B2GP-PLYP-D3(BJ), PdO⁻ is a mixture of spins (⟨S²⟩ is 1.48, against 0.75 for a pure doublet), which makes B2GP-PLYP-D3(BJ) less sure.", "ωB97M-V": 2.2, "PBE0-D3(BJ)": 2.22, "r²SCAN-D4": 2.42, "B2GP-PLYP-D3(BJ)": 2.54, "CCSD(T)": 2.08}, {"member": "e⁻ + PdOCl → PdO⁻ + Cl (X = Cl)", "note": "In the reference determinant of B2GP-PLYP-D3(BJ), PdO⁻ is a mixture of spins (⟨S²⟩ is 1.48, against 0.75 for a pure doublet), which makes B2GP-PLYP-D3(BJ) less sure.", "ωB97M-V": 1.45, "PBE0-D3(BJ)": 1.57, "r²SCAN-D4": 1.7, "B2GP-PLYP-D3(BJ)": 1.75, "CCSD(T)": 1.29}, {"member": "e⁻ + PdOBr → PdO⁻ + Br (X = Br)", "note": "In the reference determinant of B2GP-PLYP-D3(BJ), PdO⁻ is a mixture of spins (⟨S²⟩ is 1.48, against 0.75 for a pure doublet), which makes B2GP-PLYP-D3(BJ) less sure.", "ωB97M-V": 0.86, "PBE0-D3(BJ)": 1.09, "r²SCAN-D4": 1.23, "B2GP-PLYP-D3(BJ)": 1.25, "CCSD(T)": 0.79}, {"member": "e⁻ + PdO(OH) → PdO⁻ + OH (X = OH, hydroxo)", "note": "In the reference determinant of B2GP-PLYP-D3(BJ), PdO⁻ is a mixture of spins (⟨S²⟩ is 1.48, against 0.75 for a pure doublet), which makes B2GP-PLYP-D3(BJ) less sure.", "ωB97M-V": 1.12, "PBE0-D3(BJ)": 1.2, "r²SCAN-D4": 1.32, "B2GP-PLYP-D3(BJ)": 1.36, "CCSD(T)": 1.03}], "agreement": {"margin": 0.05, "all methods": {"on_each_member's_sign": {"agree": 4, "disagree": 0}, "on_each_pair's_order": {"agree": 6, "disagree": 0}}, "PBE0-D3(BJ) against ωB97M-V": {"on_each_member's_sign": {"agree": 4, "disagree": 0}, "on_each_pair's_order": {"agree": 6, "disagree": 0}, "mean_difference": 0.113, "mean_absolute_difference_as_percent_of_the_mean_size": 8.0, "mean_absolute_difference_in_changes_between_members_as_percent_of_their_mean_size": 15.4}, "r²SCAN-D4 against ωB97M-V": {"on_each_member's_sign": {"agree": 4, "disagree": 0}, "on_each_pair's_order": {"agree": 6, "disagree": 0}, "mean_difference": 0.26, "mean_absolute_difference_as_percent_of_the_mean_size": 18.5, "mean_absolute_difference_in_changes_between_members_as_percent_of_their_mean_size": 12.4}, "B2GP-PLYP-D3(BJ) against ωB97M-V": {"on_each_member's_sign": {"agree": 4, "disagree": 0}, "on_each_pair's_order": {"agree": 6, "disagree": 0}, "mean_difference": 0.318, "mean_absolute_difference_as_percent_of_the_mean_size": 22.6, "mean_absolute_difference_in_changes_between_members_as_percent_of_their_mean_size": 11.3}, "CCSD(T) against ωB97M-V": {"on_each_member's_sign": {"agree": 4, "disagree": 0}, "on_each_pair's_order": {"agree": 6, "disagree": 0}, "mean_difference": -0.11, "mean_absolute_difference_as_percent_of_the_mean_size": 7.8, "mean_absolute_difference_in_changes_between_members_as_percent_of_their_mean_size": 6.9}}}]}